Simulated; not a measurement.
{"formula": "Ca6Mg2O", "space_group": "Fm-3m", "property": "optical response and colour of a metal", "method": {"name": "r²SCAN", "program": "dft", "known_error": "In our tests on 21 metals, its reflectance near 633 nm missed the measured one by 4 percentage points in the median, but by 19 to 28 in copper, TiN and AuAl₂, and in an earlier test by 38 in VN."}, "notes": ["The spectrum is that of independent particles, without local fields or spin–orbit coupling. The free electrons' damping isn't calculated, but taken as 0.1 eV. The transitions between bands are smeared by 0.1 eV, and their lifetimes, which would smooth peaks and dips, are left out.", "A reflectance is a flat surface's at normal incidence, and the colour is that of its mirror reflection in daylight. They and ε are means over polarisations. The film is free-standing and has that mean ε, and the sunlight is AM1.5G. The sphere is far smaller than the wavelength, and a value for a range is a mean over photon energy. The dip is the lowest clear local minimum from 390 to 750 nm, and its place is only rough.", "The lowest plasmon is taken as the first energy at which ε₁ rises through zero with an ε₂ under 2, or under 5 if that zero is sharp. The strongest peak of energy loss can lie far higher. Over 8 eV ε₁ often grazes zero, so the plasmon can be many eV wide, and another zero could have counted. Its energy hasn't been tested against measurement."], "structure": {"cell": {"a": 10.242}, "sites": [["Ca", "24e", 0.2403, 0, 0], ["Mg", "8c", 0.25, 0.25, 0.25], ["O", "4a", 0, 0, 0]], "relaxed_in": "r²SCAN", "starting_structure": "a calculated one from the Alexandria database"}, "values": {"unscreened_plasma_energy_of_free_electrons_eV": 3.09, "lowest_plasmon_eV": 8.27, "interband_onset_eV": null, "reflectance_percent": {"450 nm": 59, "550 nm": 63, "633 nm": 60, "650 nm": 61}, "permittivity_at_633_nm": {"ε1": -6.5, "ε2": 8.6}, "dip_in_reflectance": {"wavelength_nm": 630, "reflectance_percent": 60}, "interband_ε2": {"0.5 eV": 40, "0.75 eV": 19, "1 eV": 21, "1.25 eV": 23, "1.5 eV": 14, "2 eV": 8.5, "3 eV": 2.6, "5 eV": 2.2}, "plasmonic_quality_−ε1/ε2_at_633_nm": 0.76, "colour_CIELAB": {"L*": 83, "a*": -4, "b*": 3, "C*": 5}, "sunlight_absorbed_by_an_opaque_piece_percent": 36, "daylight_through_a_10_nm_film_percent": 48, "absorption_of_a_small_sphere_in_water_um2_per_um3": {"400 to 700 nm": 57, "700 to 1350 nm": 7.6}, "mean_interband_ε2_from_800_to_2500_nm": 21}, "ground_state": {"method": "r²SCAN", "program": "dft", "energy_above_hull_meV_per_atom": 68, "magnetic_order": "none"}, "notes_on_the_results": {"notes": ["The mean ε₁ first rises through zero at 4.35 eV, but with an ε₂ of 2.3 that is too damped to count as a plasmon. With such a loss a zero counts only if its width is under a fifth of its energy, and this one's width is 1.64 eV. The lowest zero that is sharp, or has little loss, is the plasmon at 8.27 eV.", "Up to 8 eV, the mean ε₂ of the transitions between bands has local peaks of 3.0 at 4.7 eV and 3.7 at 5.5 eV. It is already over 1 at 0.3 eV, the lowest energy that is looked at, so no onset is given. A clear window, in which it stays under 1 just above the plasmon, is looked for only where the plasmon lies under 5 eV.", "Between 0.5 and 5 eV, a small sphere of it in water absorbs with its most prominent peak at 3.00 eV, where its cross-section for each volume is 113 μm² per μm³ and ε is −2.8 + 2.6i. The sphere's plasmon needs ε₁ near −3.5 and a small ε₂."]}, "run_times": {"this_property": ["r²SCAN single point with independent-particle optics (9 atoms, 6×6×6 k-mesh, 103 empty bands): 5.2 min on 4 vCPUs (AMD EPYC)."]}}